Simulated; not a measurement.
{"formula": "Y8Ga3Te4S", "space_group": "R-3m", "property": "optical response and colour of a metal", "method": {"name": "r²SCAN+rVV10", "program": "dft", "known_error": "In our tests on 21 metals, its reflectance near 633 nm missed the measured one by 4 percentage points in the median, but by 19 to 28 in copper, TiN and AuAl₂, and in an earlier test by 38 in VN."}, "notes": ["The spectrum is that of independent particles, without local fields or spin–orbit coupling. The free electrons' damping isn't calculated, but taken as 0.1 eV. The transitions between bands are smeared by 0.1 eV, and their lifetimes, which would smooth peaks and dips, are left out.", "A reflectance is a flat surface's at normal incidence, and the colour is that of its mirror reflection in daylight. They and ε are means over polarisations. The film is free-standing and has that mean ε, and the sunlight is AM1.5G. The sphere is far smaller than the wavelength, and a value for a range is a mean over photon energy. The dip is the lowest clear local minimum from 390 to 750 nm, and its place is only rough.", "The lowest plasmon is taken as the first energy at which ε₁ rises through zero with an ε₂ under 2, or under 5 if that zero is sharp. The strongest peak of energy loss can lie far higher. Over 8 eV ε₁ often grazes zero, so the plasmon can be many eV wide, and another zero could have counted. Its energy hasn't been tested against measurement."], "values": {"unscreened_plasma_energy_of_free_electrons_eV": 2.0, "least_unscreened_plasma_energy_over_polarisations_eV": 1.78, "polarisation_of_plasmon_and_onset": "across c", "lowest_plasmon_eV": 15.28, "interband_onset_eV": null, "reflectance_percent": {"450 nm": 33, "550 nm": 31, "633 nm": 34, "650 nm": 35}, "permittivity_at_633_nm": {"ε1": 3.2, "ε2": 8.6}, "dip_in_reflectance": {"wavelength_nm": 530, "reflectance_percent": 31}, "interband_ε2": {"0.5 eV": 46, "0.75 eV": 26, "1 eV": 20, "1.25 eV": 14, "1.5 eV": 11, "2 eV": 8.4, "3 eV": 9.0, "5 eV": 8.8}, "colour_CIELAB": {"L*": 63, "a*": 4, "b*": -2, "C*": 4}, "sunlight_absorbed_by_an_opaque_piece_percent": 58, "daylight_through_a_10_nm_film_percent": 47, "width_of_hyperbolic_range_eV": 0.0, "absorption_of_a_small_sphere_in_water_um2_per_um3": {"400 to 700 nm": 17, "700 to 1350 nm": 10}, "mean_interband_ε2_from_800_to_2500_nm": 22}, "structure": {"cell": {"a": 8.312, "c": 21.535}, "sites": [["Y", "6c", 0, 0, 0.2437], ["Y", "18h", 0.1671, 0.8329, 0.574], ["Ga", "9d", 0.5, 0, 0.5], ["Te", "3a", 0, 0, 0], ["Te", "9e", 0.5, 0, 0], ["S", "3b", 0, 0, 0.5]], "relaxed_in": "r²SCAN+rVV10", "starting_structure": "a calculated one from the Alexandria database"}, "ground_state": {"method": "r²SCAN+rVV10", "program": "dft", "energy_above_hull_meV_per_atom": 45, "magnetic_order": "none"}, "notes_on_the_results": {"notes": ["The free electrons' plasma energy is 2.00 eV (2.1 across c and 1.8 along c). The plasmon is given for light polarised across c, where the crystal conducts best. That polarisation's ε₁ first rises through zero at 0.26 eV, but with an ε₂ of 83 that is too damped to count as a plasmon. The lowest zero that is sharp, or has little loss, is the plasmon at 15.28 eV.", "Up to 8 eV, the mean ε₂ of the transitions between bands has a local peak of 8.8 at 5.0 eV. For light polarised across c, the ε₂ of the transitions between bands is already over 1 at 0.3 eV, the lowest energy that is looked at, so no onset is given. A clear window, in which it stays under 1 just above the plasmon, is looked for only where the plasmon lies under 5 eV.", "At 633 nm, depending on the polarisation, it reflects 33% across c and 37% along c, a contrast of 4 points.", "The absorption of a small sphere of it in water has no strong, clear peak between 0.5 and 5 eV, but rises to 45 μm² per μm³ by 5 eV. The sphere's plasmon needs ε₁ near −3.5 and a small ε₂.", "From 0.45 eV to 1.64 eV, ε₁ is negative for one polarisation and positive for another, and that is the widest of several such stretches. But to count as hyperbolic it has to be larger in size than ε₂ in both, and no such range is 0.05 eV wide. Within that stretch it comes nearest at 0.68 eV, where ε is −13 + 36i across c and 8.3 + 23i along c."]}, "run_times": {"this_property": ["r²SCAN+rVV10 single point with independent-particle optics (16 atoms, 162 k-points, 81-point k-mesh for the optics, 257 bands, k·p interpolation between the k-points): 45 s on 16 vCPUs (Intel Xeon)."]}}